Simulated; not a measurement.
{"material": "amorphous SiO₂/largely crystalline HfO₂ with an oxide layer of 50% La and 50% Th", "family": "dipole layers between amorphous silica and largely crystalline hafnia", "design": {"dopant": "Th", "codopant": "La", "share": 50}, "added_cations_1e14_per_cm2": {"La": 3.63, "Th": 3.63}, "method": "Learned potentials made this structure. NEP89 quenched the two films, and PET-MAD relaxed them, and then, with every mass set to 25 u, melted the middle of the stack at 5000 K, held it at 3200 K for 4.5 ps, cooled it to 1400 K in 9 ps and then to 100 K, and relaxed it. r²SCAN at 500 eV (PAW, Γ point, dipole correction) then relaxed it for up to 12 steps, towards 0.12 eV/Å. Atoms tagged 0 stayed where the potentials put them, and those tagged 2 moved as one body. The undoped stacks' and crystalline oxides' values were calculated beforehand in the DFT code, with the same PAW files. A threshold shift is the vacuum step of a blank, which is the same stack with a layer of HfO₂, less this stack's.", "check_against_measurements": "This method missed its check: for six elements, differences between mean shifts were 0.32 V off, where 0.25 was allowed and predicting no change gives 0.44. That supports a large change's direction, and not its size. The other quantities are unchecked. No measured shift was compared for Th.", "limits": "There is no silicon channel, gate metal or fixed charge, and the layer was put at the interface by hand. The potentials have no explicit long-range electrostatics. PET-MAD's energies favour large dipoles more than r²SCAN's do, so it probably exaggerates differences between layers. The slab's free faces can set its gap. The melt's height is fixed by an assumed volume for each oxide, which the added thickness mostly repeats.", "note": "This is one small glass. Its step scatters from glass to glass by 0.6 to 1.2 V, depending on the layer, so only the mean of many is a prediction. A state's shares are as the DFT code divides it among the atoms, and another division would give other shares.", "zero_of_the_shifts": "The blank only adds HfO₂ to HfO₂, which should shift nothing, yet its vacuum step lies 0.26 ± 0.05 V from that of the stack with no layer, for an unknown cause. So the zero of these shifts is unsure by about that much, and those from the blank were mostly more negative than the measured ones.", "threshold_shift_of_all_cells_V": {"mean": -0.472, "standard_error": 0.069, "cells": 128, "mean_from_the_stack_with_no_layer": -0.207}, "r2SCAN": {"vacuum_step_hafnia_less_silica_eV": -1.469, "slab_gap_eV": 3.881, "highest_filled_state_shares": {"Si": 0.0, "O": 0.94, "Hf": 0.03, "Th": 0.01, "La": 0.02}, "lowest_empty_state_shares": {"Si": 0.0, "O": 0.39, "Hf": 0.61, "Th": 0.0, "La": 0.0}, "threshold_shift_V": -0.309, "largest_force_left_eV_per_angstrom": 0.627, "dopants": {"La": {"effective_coordination_number": 5.18, "oxygen_bond_angstrom": 2.423, "share_of_its_oxygens_on_Si": 0.35, "share_of_its_oxygens_on_Hf": 0.41}, "Th": {"effective_coordination_number": 5.47, "oxygen_bond_angstrom": 2.331, "share_of_its_oxygens_on_Si": 0.1, "share_of_its_oxygens_on_Hf": 0.7}}, "Si_O_Si_bridges": 44, "oxygens_on_one_Si": 8, "O_O_bonds": 0}, "structure_from_the_learned_potentials": {"cell_angstrom": [10.5, 10.5, 30.0], "elements": "Si O O Si O O O O O O O O O O Si O O O O Si O Si O Si O O O Si O O Si O Si Si O O O O O Si O O Si Si Si Si Si O O O O O O Si Si O O O Si Si Si Si O O O O O O Si Si O O O O O Hf O O Hf Hf O O O Hf Hf O Hf O Hf O O Hf O O O O O O O O O O Hf Hf O Hf O Hf Hf Hf O O Hf O O O O O O O O Hf O O O O O O Hf O O Hf O Hf Hf O Hf O Hf Hf Hf O O O O O Th La O O Th O O Th Th O La O La O O O O O O La", "tags": "0110000011001011011111110101001001100110111010111110011011000011000001101222211212122212221112222212212111211111211122111211212112221111222121221111111111111111111111", "positions_angstrom": [[5.218, 5.362, 8.127], [10.462, 5.052, 14.242], [8.411, 3.853, 9.505], [4.324, 3.213, 6.238], [1.137, 1.319, 6.054], [6.629, 0.207, 6.256], [0.399, 10.289, 8.208], [4.559, 6.758, 7.568], [0.53, 4.433, 9.625], [3.49, 2.045, 12.376], [2.836, 3.386, 5.596], [2.194, 7.564, 6.784], [0.829, 8.153, 10.108], [7.838, 1.337, 8.374], [1.019, 2.934, 9.312], [9.507, 6.238, 10.303], [4.456, 1.588, 6.367], [9.034, 9.293, 9.918], [4.723, 6.915, 11.677], [0.343, 0.983, 13.506], [5.461, 5.353, 9.726], [4.29, 9.92, 9.584], [3.239, 0.26, 10.472], [8.03, 1.293, 12.466], [0.028, 6.51, 5.636], [9.432, 1.773, 13.15], [10.154, 7.907, 7.789], [0.108, 7.124, 11.166], [5.563, 3.87, 5.362], [4.366, 4.037, 7.661], [2.707, 3.282, 11.634], [4.326, 9.26, 6.416], [7.028, 4.199, 6.064], [9.554, 4.99, 9.266], [9.661, 8.02, 12.14], [3.38, 8.829, 8.78], [7.637, 2.713, 6.272], [5.293, 9.294, 10.683], [8.05, 10.149, 12.333], [1.472, 2.885, 6.333], [1.142, 6.344, 12.124], [7.226, 7.858, 11.42], [5.692, 8.229, 11.84], [0.607, 7.782, 6.466], [1.26, 5.16, 13.302], [0.201, 0.11, 6.587], [8.482, 8.883, 11.419], [6.178, 4.834, 12.445], [1.2, 0.821, 12.106], [1.254, 1.693, 14.63], [5.604, 8.609, 13.396], [1.792, 2.91, 7.924], [9.182, 0.542, 6.275], [5.146, 5.378, 11.324], [8.58, 2.222, 9.534], [9.522, 5.233, 7.685], [7.947, 1.795, 10.936], [2.259, 2.65, 10.261], [10.381, 8.952, 9.021], [7.81, 1.194, 6.772], [5.103, 0.162, 6.808], [3.623, 8.076, 7.355], [10.202, 1.998, 9.444], [6.73, 1.73, 13.328], [5.194, 0.178, 8.416], [0.514, 9.245, 5.752], [6.644, 5.122, 7.359], [0.252, 3.848, 5.86], [9.777, 5.136, 6.098], [2.804, 0.523, 12.024], [1.424, 3.785, 12.442], [8.309, 4.967, 5.376], [0.376, 9.703, 20.836], [5.535, 8.555, 22.813], [5.536, 5.836, 22.629], [2.038, 7.091, 24.21], [2.037, 5.837, 22.629], [9.163, 4.092, 19.05], [9.033, 0.313, 20.473], [5.533, 1.835, 24.202], [0.617, 9.722, 16.913], [3.783, 0.542, 24.567], [2.201, 10.134, 18.763], [7.284, 9.673, 23.099], [0.285, 4.428, 23.116], [2.032, 3.31, 22.82], [8.091, 7.025, 17.372], [7.282, 2.982, 24.636], [9.032, 1.835, 24.205], [9.035, 3.314, 22.824], [8.478, 7.324, 15.302], [5.683, 5.872, 20.391], [6.383, 4.058, 15.353], [7.284, 8.237, 24.632], [2.028, 0.587, 22.615], [9.039, 5.842, 22.635], [9.032, 0.588, 22.616], [2.037, 8.557, 22.812], [3.819, 10.275, 20.967], [0.283, 2.982, 24.638], [5.533, 0.584, 22.615], [5.51, 10.297, 18.652], [3.785, 4.425, 23.109], [1.976, 0.573, 20.501], [7.231, 10.01, 21.036], [5.596, 0.623, 20.43], [3.786, 8.239, 24.631], [0.49, 3.204, 19.205], [0.511, 8.727, 18.753], [10.012, 8.814, 15.493], [4.908, 7.558, 19.942], [8.297, 9.907, 16.041], [5.536, 7.089, 24.211], [1.889, 4.776, 18.846], [6.556, 8.361, 17.34], [0.702, 2.39, 17.478], [7.282, 0.541, 24.572], [3.788, 5.794, 24.584], [10.488, 7.015, 20.202], [7.274, 4.671, 21.061], [5.295, 2.436, 19.691], [3.786, 9.674, 23.095], [3.477, 2.988, 17.205], [2.433, 2.396, 19.905], [7.286, 5.794, 24.589], [10.471, 10.006, 14.018], [9.036, 8.56, 22.821], [7.641, 6.573, 19.366], [7.428, 10.293, 17.774], [5.535, 3.309, 22.817], [0.293, 5.795, 24.592], [2.032, 1.835, 24.203], [4.373, 1.617, 15.016], [3.794, 3.618, 19.013], [9.022, 5.579, 20.453], [0.382, 4.592, 20.993], [0.287, 9.676, 23.097], [0.28, 0.54, 24.572], [9.038, 7.092, 24.217], [1.812, 6.054, 20.427], [7.285, 4.428, 23.114], [3.772, 4.972, 20.81], [3.783, 2.983, 24.632], [0.29, 8.238, 24.631], [3.468, 6.88, 16.481], [3.27, 9.938, 13.067], [4.178, 8.431, 18.025], [5.936, 10.44, 14.847], [2.156, 7.474, 19.012], [7.819, 1.368, 19.252], [2.316, 1.1, 16.476], [1.09, 7.566, 15.091], [3.81, 4.453, 11.57], [7.106, 3.356, 17.858], [4.921, 3.388, 14.04], [6.819, 1.479, 16.796], [1.53, 5.778, 16.444], [3.848, 9.654, 16.057], [8.151, 5.345, 14.351], [2.626, 5.339, 14.184], [9.046, 9.533, 18.887], [5.448, 4.855, 18.644], [0.045, 1.661, 20.383], [10.077, 7.388, 17.467], [8.104, 5.149, 16.799], [3.221, 7.968, 14.309]]}, "structure_after_r2SCAN": {"cell_angstrom": [10.5, 10.5, 30.0], "elements": "Si O O Si O O O O O O O O O O Si O O O O Si O Si O Si O O O Si O O Si O Si Si O O O O O Si O O Si Si Si Si Si O O O O O O Si Si O O O Si Si Si Si O O O O O O Si Si O O O O O Hf O O Hf Hf O O O Hf Hf O Hf O Hf O O Hf O O O O O O O O O O Hf Hf O Hf O Hf Hf Hf O O Hf O O O O O O O O Hf O O O O O O Hf O O Hf O Hf Hf O Hf O Hf Hf Hf O O O O O Th La O O Th O O Th Th O La O La O O O O O O La", "tags": "0110000011001011011111110101001001100110111010111110011011000011000001101222211212122212221112222212212111211111211122111211212112221111222121221111111111111111111111", "positions_angstrom": [[5.218, 5.362, 8.127], [10.447, 5.018, 14.166], [8.423, 3.852, 9.51], [4.324, 3.213, 6.238], [1.137, 1.319, 6.054], [6.629, 0.207, 6.256], [0.399, 10.289, 8.208], [4.559, 6.758, 7.568], [0.544, 4.422, 9.617], [3.533, 2.139, 12.38], [2.836, 3.386, 5.596], [2.194, 7.564, 6.784], [0.842, 8.167, 10.097], [7.838, 1.337, 8.374], [1.026, 2.916, 9.316], [9.512, 6.236, 10.276], [4.456, 1.588, 6.367], [9.024, 9.266, 9.891], [4.665, 6.956, 11.61], [0.364, 1.019, 13.333], [5.477, 5.35, 9.728], [4.312, 9.917, 9.57], [3.327, 0.298, 10.469], [8.013, 1.253, 12.395], [0.028, 6.51, 5.636], [9.454, 1.769, 12.966], [10.154, 7.907, 7.789], [0.112, 7.123, 11.127], [5.563, 3.87, 5.362], [4.366, 4.037, 7.661], [2.718, 3.304, 11.576], [4.326, 9.26, 6.416], [7.028, 4.199, 6.064], [9.568, 4.975, 9.26], [9.66, 7.992, 12.115], [3.38, 8.829, 8.78], [7.637, 2.713, 6.272], [5.346, 9.286, 10.632], [8.032, 10.106, 12.27], [1.472, 2.885, 6.333], [1.158, 6.328, 12.052], [7.233, 7.786, 11.347], [5.716, 8.206, 11.774], [0.607, 7.782, 6.466], [1.207, 5.121, 13.189], [0.201, 0.11, 6.587], [8.472, 8.837, 11.382], [6.034, 4.9, 12.521], [1.283, 0.839, 11.99], [1.227, 1.754, 14.474], [5.643, 8.574, 13.329], [1.792, 2.91, 7.924], [9.182, 0.542, 6.275], [5.084, 5.396, 11.317], [8.577, 2.22, 9.524], [9.522, 5.233, 7.685], [7.876, 1.774, 10.881], [2.298, 2.62, 10.221], [10.381, 8.952, 9.021], [7.81, 1.194, 6.772], [5.103, 0.162, 6.808], [3.623, 8.076, 7.355], [10.201, 1.99, 9.452], [6.768, 1.672, 13.298], [5.194, 0.178, 8.416], [0.514, 9.245, 5.752], [6.644, 5.122, 7.359], [0.252, 3.848, 5.86], [9.777, 5.136, 6.098], [2.897, 0.609, 12.004], [1.378, 3.751, 12.339], [8.309, 4.967, 5.376], [0.501, 9.927, 20.584], [5.666, 8.799, 22.518], [5.667, 6.08, 22.333], [2.17, 7.334, 23.915], [2.168, 6.081, 22.333], [9.286, 4.298, 18.753], [9.154, 0.536, 20.206], [5.664, 2.079, 23.906], [0.749, 9.746, 16.581], [3.914, 0.786, 24.271], [2.224, 10.287, 18.496], [7.415, 9.917, 22.803], [0.416, 4.672, 22.821], [2.164, 3.554, 22.524], [8.128, 7.188, 16.996], [7.413, 3.226, 24.341], [9.163, 2.079, 23.909], [9.166, 3.557, 22.528], [8.538, 7.316, 14.954], [5.81, 6.05, 20.098], [6.437, 3.94, 15.346], [7.415, 8.481, 24.337], [2.16, 0.831, 22.32], [9.17, 6.085, 22.339], [9.163, 0.832, 22.32], [2.168, 8.801, 22.517], [3.94, 10.544, 20.676], [0.414, 3.226, 24.342], [5.664, 0.828, 22.319], [5.597, 10.368, 18.457], [3.916, 4.669, 22.813], [2.095, 0.784, 20.203], [7.347, 10.224, 20.753], [5.727, 0.876, 20.107], [3.918, 8.483, 24.336], [0.576, 3.403, 18.922], [0.58, 8.857, 18.487], [10.098, 8.764, 15.196], [4.934, 7.691, 19.741], [8.47, 9.742, 15.978], [5.667, 7.333, 23.916], [1.962, 4.978, 18.588], [6.529, 8.459, 17.043], [0.76, 2.588, 17.201], [7.413, 0.784, 24.276], [3.919, 6.038, 24.288], [10.607, 7.221, 19.934], [7.41, 4.858, 20.774], [5.338, 2.601, 19.116], [3.917, 9.917, 22.799], [3.489, 3.743, 16.625], [2.576, 2.528, 19.38], [7.417, 6.038, 24.293], [10.503, 10.031, 13.794], [9.167, 8.804, 22.525], [7.731, 6.773, 19.06], [7.506, 10.36, 17.564], [5.666, 3.553, 22.522], [0.424, 6.038, 24.296], [2.163, 2.079, 23.908], [4.206, 1.655, 15.076], [3.869, 3.913, 18.584], [9.121, 5.79, 20.129], [0.504, 4.806, 20.71], [0.418, 9.919, 22.801], [0.411, 0.784, 24.276], [9.169, 7.336, 23.922], [1.932, 6.262, 20.17], [7.416, 4.671, 22.818], [3.882, 5.104, 20.494], [3.914, 3.227, 24.337], [0.421, 8.482, 24.335], [3.562, 6.882, 16.231], [3.395, 10.065, 13.073], [4.259, 8.485, 17.756], [5.826, 10.539, 14.657], [2.248, 7.629, 18.722], [7.866, 1.547, 19.028], [2.245, 1.074, 16.288], [1.15, 7.525, 14.818], [3.697, 4.559, 11.459], [7.174, 3.458, 17.552], [4.525, 3.632, 14.416], [6.96, 1.456, 16.532], [1.54, 5.771, 16.272], [3.806, 9.671, 15.885], [8.097, 5.267, 14.115], [2.599, 5.278, 14.052], [9.194, 9.745, 18.659], [5.55, 5.085, 18.333], [0.18, 1.881, 20.127], [10.122, 7.495, 17.208], [8.146, 5.292, 16.539], [3.275, 7.949, 14.12]]}, "run_times": ["melt and quench of 2 cells with the learned potential PET-MAD, 64 runs (166 atoms): 2,621 to 6,286 s each on 4 vCPUs (AMD EPYC, Intel Xeon).", "r²SCAN relaxation, 128 runs (166 atoms): 142 to 2,035 s each on 16 vCPUs (AMD EPYC, Intel Xeon).", "HSE06 single point, 4 runs (166 atoms): 445 to 639 s each on 16 vCPUs (AMD EPYC)."]}